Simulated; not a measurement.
{"formula": "LaCeSe3", "space_group": "Pnma", "property": "orbital make-up of the electronic states", "method": {"name": "r²SCAN+rVV10, with Löwdin's projections of the states", "program": "our DFT code", "known_error": "In our tests on 61 crystals, our DFT code and VASP agreed within 0.05 eV on a centre and 1 point on a share nine times in ten, but another choice of orbitals often changes a share by 10 to 60% of itself, and typically moves a centre by 0.1 eV, or by 0.3 for an early metal's d and 0.7 for a metal's p."}, "notes": ["Our DFT code projects the states on free atoms' orbitals, made orthogonal by Löwdin's method, and our own script averages over energy, so counts and shares are approximate.", "A shell's centre is the mean energy of the middle 80% of its filled states, over all its element's atoms, and its marks are the means around their 10% and 90% points. Its count includes its share of the bonds, so a formally empty shell has one too.", "The shares of the highest filled and the lowest empty state are means over any states that are degenerate with them. Those within 0.3 eV can differ, since a flatter band nearby can outweigh that state.", "The rest of the states lies in shells that aren't named, such as most elements' outer s, or in no orbital, as between the atoms. Most metals' empty p shells aren't projected on, so their neighbours' counts and shares take in part of that weight.", "The d shells of La and Ce are wide enough to take in part of the neighbours' states, so their weight in the filled states can be too high.", "The f shell of La is empty in the free atom, so its count is mixed in from other states, and its weight in the filled states depends much on the projection.", "r²SCAN puts the empty f levels of La too low, so their share of the lowest empty states can be too high.", "These states are calculated without spin–orbit coupling, which would split Ce 4f and Se 4p.", "The remaining notes are on the crystal's structure and ground state.", "r²SCAN leaves the 4f electron of trivalent Ce at the Fermi level, which can make an insulator a metal. A partly filled 4f shell has several states in r²SCAN, and a calculation can end in one that is up to 0.1 eV per atom above the lowest.", "Beside the open 4f shell of trivalent Ce, Eu or Yb, the gap in r²SCAN+rVV10 usually opens at the 4f levels, and was 4 to 8 times too narrow in our tests on five oxides.", "r²SCAN+rVV10 can choose the wrong magnetic order, or give one to a crystal that really has none."], "caution": "The crystal's structure or ground state is in some doubt; see the notes after the results.", "values": {"filled_shells": {"La 5d": {"electrons_per_atom": 1.8, "centre_eV": null, "lower_mark_eV": null, "upper_mark_eV": -2.0}, "La 4f": {"electrons_per_atom": 0.2, "centre_eV": -2.38, "lower_mark_eV": -3.7, "upper_mark_eV": -1.4}, "Ce 5d": {"electrons_per_atom": 1.8, "centre_eV": null, "lower_mark_eV": null, "upper_mark_eV": -1.8}, "Ce 4f": {"electrons_per_atom": 1.2, "centre_eV": -0.24, "lower_mark_eV": -2.1, "upper_mark_eV": 0.0}, "Se 4p": {"electrons_per_atom": 4.6, "centre_eV": -2.89, "lower_mark_eV": -4.2, "upper_mark_eV": -1.6}}, "shares_within_0.3_eV_of_the_valence_band_top_percent": {"Ce 4f": 96, "La 5d": 1, "Se 4p": 1, "Ce 5d": 1}, "shares_within_0.3_eV_of_the_conduction_band_bottom_percent": {"La 5d": 44, "Ce 5d": 25, "Ce 4f": 12, "Se 4p": 6, "La 4f": 6, "the rest": 6}, "shares_of_the_highest_filled_state_percent": {"Ce 4f": 96, "Se 4p": 2, "La 5d": 1}, "shares_of_the_lowest_empty_state_percent": {"Ce 4f": 37, "La 5d": 31, "Ce 5d": 20, "Se 4p": 4, "La 4f": 3, "the rest": 5}}, "structure": {"cell": {"a": 7.885, "b": 4.268, "c": 16.363}, "sites": [["La", "4c", 0.1376, 0.25, 0.204], ["Ce", "4c", 0.267, 0.25, 0.9572], ["Se", "4c", 0.0078, 0.25, 0.3919], ["Se", "4c", 0.1507, 0.25, 0.7811], ["Se", "4c", 0.3736, 0.25, 0.566]], "relaxed_in": "r²SCAN+rVV10", "starting_structure": "a calculated one from the Alexandria database"}, "ground_state": {"method": "r²SCAN+rVV10", "program": "our DFT code", "energy_above_hull_meV_per_atom": 0, "magnetic_order": "antiferromagnetic", "kind_of_order_is_decided_in_this_method": false}, "notes_on_the_results": {"notes": ["Part of La 5d lies far down, among the s bands, which pull its lower mark down to −11.2 eV, and can pull its centre too, which comes out at −3.93 eV, so neither is given as a value.", "Part of Ce 5d lies far down, among the s bands, which pull its lower mark down to −11.3 eV, and can pull its centre too, which comes out at −3.78 eV, so neither is given as a value.", "Energies are from the valence-band top, and states are counted down to −12 eV, or −17 for La 5d, Ce 5d and Se 4p. A shell may have gaps between its marks, so its centre is a mean and needn't be a level. Weight in a distant band can pull a mark far out, and the centre too.", "The remaining notes are on the crystal's structure and ground state.", "The magnetic order is undecided, since the lowest states are too close to rank with confidence."]}, "run_times": {"this_property": ["Our DFT code, r²SCAN+rVV10 single point with density of states (40 atoms, 60 k-points, 196-point k-mesh for the density of states, spin-polarised): 21 min on 16 vCPUs (Intel Xeon)."]}}